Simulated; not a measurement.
{"formula": "C7H4Ag2O6S", "space_group": "P-1", "property": "spin–orbit splittings at the band edges", "method": {"name": "r²SCAN with spin–orbit coupling", "program": "dft", "known_error": "In our tests on 11 semiconductors with no atom heavier than tellurium, r²SCAN's split-off energies were typically 5% under the measured ones (in Carrier and Wei, arXiv:cond-mat/0403409), while its gaps are usually too narrow, and its spin splittings have had only one test against measurement (Sakano et al., arXiv:1205.3005)."}, "notes": ["The bands, and so the gap, were made self-consistent with spin–orbit coupling, with no atom moved.", "The crystal has an inversion, which with time reversal keeps every level twofold, so no band's spins are split.", "Coordinates of k are in the reciprocal axes of the conventional cell.", "The remaining notes are on the crystal's structure and ground state.", "r²SCAN+rVV10 puts Cu's and Ag's filled d levels too high, so such a compound's gap is typically 0.6 to 1.1 eV too narrow, and can close."], "values": {"r²SCAN_gap_without_the_coupling_eV": 3.05, "r²SCAN_gap_with_the_coupling_eV": 3.03, "valence_top_at": "zone-boundary point k = (0.5, 0, 0)", "conduction_bottom_at": "Γ", "valence_spin_splitting_meV": 0, "valence_spin_splitting_coefficient_α_eV_Å": 0, "conduction_spin_splitting_meV": 0, "conduction_spin_splitting_coefficient_α_eV_Å": 0}, "structure": {"cell": {"a": 6.888, "b": 7.39, "c": 9.668, "alpha": 70.23, "beta": 83.82, "gamma": 70.01}, "sites": [["Ag", "2i", 0.0412, 0.2449, 0.4403], ["Ag", "2i", 0.4176, 0.917, 0.426], ["H", "2i", 0.1409, 0.127, 0.2115], ["H", "2i", 0.2598, 0.3778, 0.7226], ["H", "2i", 0.3065, 0.2347, 0.9733], ["H", "2i", 0.4312, 0.7063, 0.0093], ["C", "2i", 0.0315, 0.328, 0.8467], ["C", "2i", 0.049, 0.1919, 0.1111], ["C", "2i", 0.1437, 0.2518, 0.9776], ["C", "2i", 0.1585, 0.7958, 0.8822], ["C", "2i", 0.1787, 0.6536, 0.1468], ["C", "2i", 0.2609, 0.8776, 0.743], ["C", "2i", 0.2707, 0.7165, 0.0128], ["O", "2i", 0.1167, 0.3821, 0.7135], ["O", "2i", 0.1844, 0.8995, 0.6212], ["O", "2i", 0.2244, 0.7381, 0.3768], ["O", "2i", 0.3068, 0.3808, 0.4054], ["O", "2i", 0.4169, 0.9234, 0.7541], ["O", "2i", 0.4674, 0.4338, 0.7371], ["S", "2i", 0.3218, 0.5775, 0.3091]], "relaxed_in": "r²SCAN+rVV10", "starting_structure": "a measured one from the Crystallography Open Database"}, "ground_state": {"method": "r²SCAN+rVV10", "program": "dft", "energy_above_hull_meV_per_atom": 236, "magnetic_order": "none"}, "notes_on_the_results": {"notes": ["Without the coupling, neither edge is a threefold level that lies clear of the other bands, so no split-off energy is given."]}, "run_times": {"this_property": ["r²SCAN single point, 2 runs (40 atoms): 11 s (24 k-points) and 28 s (100 k-points) on 16 vCPUs (AMD EPYC).", "r²SCAN single point with band energies, 2 runs (40 atoms, 24 k-points): 16 s (bands at 44 k-points) and 31 s (bands at 114 k-points) on 16 vCPUs (AMD EPYC).", "r²SCAN+SOC single point with band energies (40 atoms, 24 k-points, with a search for the band edges over many further k-points): 37 s on 16 vCPUs (AMD EPYC).", "Together these used 33 vCPU-minutes."]}}